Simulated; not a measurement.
{"formula": "La3Au4Ga7", "space_group": "C2/m", "property": "optical response and colour of a metal", "method": {"name": "r²SCAN", "program": "dft", "known_error": "In our tests on 21 metals, its reflectance near 633 nm missed the measured one by 4 percentage points in the median, but by 19 to 28 in copper, TiN and AuAl₂, and in an earlier test by 38 in VN."}, "notes": ["The spectrum is that of independent particles, without local fields or spin–orbit coupling. The free electrons' damping isn't calculated, but taken as 0.1 eV. The transitions between bands are smeared by 0.1 eV, and their lifetimes, which would smooth peaks and dips, are left out.", "A reflectance is a flat surface's at normal incidence, and the colour is that of its mirror reflection in daylight. They and ε are means over polarisations. The film is free-standing and has that mean ε, and the sunlight is AM1.5G. The sphere is far smaller than the wavelength, and a value for a range is a mean over photon energy.", "r²SCAN puts the filled d bands of Au too high, so any transitions from them begin too low, in a true metal by some tenths of an eV. r²SCAN misplaces the f levels of La, so the transitions from or to them are unreliable.", "The lowest plasmon is taken as the first energy at which ε₁ rises through zero with an ε₂ under 2, or under 5 if that zero is sharp. The strongest peak of energy loss can lie far higher. Over 8 eV ε₁ often grazes zero, so the plasmon can be many eV wide, and another zero could have counted. Its energy hasn't been tested against measurement."], "structure": {"cell": {"a": 16.507, "b": 4.486, "c": 9.749, "beta": 126.42}, "sites": [["La", "2a", 0, 0, 0], ["La", "4i", 0.3144, 0, 0.312], ["Au", "4i", 0.137, 0, 0.4071], ["Au", "4i", 0.347, 0, 0.981], ["Ga", "2c", 0, 0, 0.5], ["Ga", "4i", 0.1531, 0, 0.8793], ["Ga", "4i", 0.33, 0, 0.6974], ["Ga", "4i", 0.494, 0, 0.7084]], "relaxed_in": "r²SCAN", "starting_structure": "a guess, made by putting other elements into a known structure and scaling its cell"}, "values": {"unscreened_plasma_energy_of_free_electrons_eV": 3.55, "least_unscreened_plasma_energy_over_polarisations_eV": 2.96, "polarisation_of_plasmon_and_onset": "in the direction in which the crystal conducts best", "lowest_plasmon_eV": 13.09, "interband_onset_eV": null, "reflectance_percent": {"450 nm": 57, "550 nm": 61, "633 nm": 65, "650 nm": 66}, "permittivity_at_633_nm": {"ε1": -9.9, "ε2": 20}, "interband_ε2": {"0.5 eV": 89, "0.75 eV": 66, "1 eV": 50, "1.25 eV": 42, "1.5 eV": 34, "2 eV": 20, "3 eV": 10, "5 eV": 7.5}, "plasmonic_quality_−ε1/ε2_at_633_nm": 0.48, "colour_CIELAB": {"L*": 83, "a*": 1, "b*": 5, "C*": 5}, "sunlight_absorbed_by_an_opaque_piece_percent": 35, "daylight_through_a_10_nm_film_percent": 24, "width_of_hyperbolic_range_eV": 0.0, "absorption_of_a_small_sphere_in_water_um2_per_um3": {"400 to 700 nm": 18, "700 to 1350 nm": 3.8}, "mean_interband_ε2_from_800_to_2500_nm": 54}, "ground_state": {"method": "r²SCAN", "program": "dft", "energy_above_hull_meV_per_atom": 64, "magnetic_order": "none"}, "notes_on_the_results": {"notes": ["The free electrons' plasma energy is 3.55 eV (4.0 along b, 3.6 along c and 3.0 perpendicular to the bc plane). The plasmon is given for light polarised in the direction in which the crystal conducts best. With the transitions between bands, the lowest plasmon lies at 13.09 eV, where that polarisation's ε₁ rises through zero and ε₂, with the free electrons' part, is 0.76.", "For light polarised in the direction in which the crystal conducts best, the ε₂ of the transitions between bands is already over 1 at 0.3 eV, the lowest energy that is looked at, so no onset is given. A clear window, in which it stays under 1 just above the plasmon, is looked for only where the plasmon lies under 5 eV.", "At 633 nm, depending on the polarisation, the reflectance runs from 63 to 68%, a contrast of 5 points.", "The absorption of a small sphere of it in water has no strong, clear peak between 0.5 and 5 eV, but rises to 69 μm² per μm³ by 5 eV. The sphere's plasmon needs ε₁ near −3.5 and a small ε₂.", "From 0.31 eV to 0.92 eV, ε₁ is negative for one polarisation and positive for another. But to count as hyperbolic it has to be larger in size than ε₂ in both, and no such range is 0.05 eV wide. Within that stretch it comes nearest at 0.51 eV, where ε is −35 + 124i at 14° from c and 15 + 87i at 50° from a."]}, "run_times": {"this_property": ["r²SCAN single point with independent-particle optics (14 atoms, 240 k-points, 221 bands, k·p interpolation between the k-points): 64 s on 16 vCPUs (AMD EPYC)."]}}